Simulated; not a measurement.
{"series": "Co adatoms on α-quartz SiO₂(0001), with different endings", "what_changes": "the surface's ending", "about": "These values are gathered from the members' own records, and the series may have further members that aren't given here. A pair of members is compared in the methods that have both. The methods disagree on it if two put it in opposite orders, each by more than any stated margin, and it's otherwise too close to tell if one is within that margin. Signs are counted likewise. A percentage is null where the mean size is within the margin. Agreement between methods doesn't show that they're right.", "quantities": [{"quantity": "adsorption energy, in eV", "methods_and_checks": ["Plane-wave PAW in the DFT code. Sites and paths were searched on a learned potential that was corrected to each member's first method, and were converged in every semilocal one, while any hybrid's values are single points. An adsorption energy is from the clean slab and the free atom, and is negative where the atom binds. Against 26 measured adsorption energies of metal atoms, nearly all on metals, r²SCAN+rVV10's median error is 26% (0.53 eV; always guessing the measured median gives 15%), and it binds too strongly in 21. That misses our mark of 10%."], "members": [{"member": "bare α-quartz SiO₂(0001), closed by siloxane bridges", "note": "Its own record lists a doubt.", "r²SCAN+rVV10": -0.339, "rev-vdW-DF2": -0.207, "PBEsol": -0.204, "HSE06+D3(BJ)": -0.193}, {"member": "α-quartz SiO₂(0001) with 9.7 geminal silanols per nm²", "note": "Its own record lists a doubt, and the adatom is only metastable on the surface. A rearranged structure has an adsorption energy of -1.50 eV in r²SCAN+rVV10. The search's lowest site opens no bond of the surface's caps. A separate start, with the atom inside one of the surface's bonds to H, ended with one O–H bond open, 1.61 eV lower in r²SCAN+rVV10. So any barriers are those of a metastable adatom, and the barrier to that reaction wasn't calculated. Any adsorption energy in this series is that of the opened structure.", "r²SCAN+rVV10": -2.48, "rev-vdW-DF2": -2.088, "PBEsol": -2.328}], "agreement": {"margin": 0.02, "all methods": {"on_each_member's_sign": {"agree": 2, "disagree": 0}, "on_each_pair's_order": {"agree": 1, "disagree": 0}}, "rev-vdW-DF2 against r²SCAN+rVV10": {"on_each_member's_sign": {"agree": 2, "disagree": 0}, "on_each_pair's_order": {"agree": 1, "disagree": 0}, "mean_difference": 0.262, "mean_absolute_difference_as_percent_of_the_mean_size": 18.6, "mean_absolute_difference_in_changes_between_members_as_percent_of_their_mean_size": 12.1}, "PBEsol against r²SCAN+rVV10": {"on_each_member's_sign": {"agree": 2, "disagree": 0}, "on_each_pair's_order": {"agree": 1, "disagree": 0}, "mean_difference": 0.144, "mean_absolute_difference_as_percent_of_the_mean_size": 10.2, "mean_absolute_difference_in_changes_between_members_as_percent_of_their_mean_size": 0.8}}}]}